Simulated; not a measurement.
{"film": "amorphous SiBCN with 8% H", "guest": "Ga", "method": "Plane-wave PAW DFT in our DFT code, at Γ, in fixed periodic cells with one added atom of the guest. Many starts were proposed by a learned potential, and r²SCAN found every structure here, with a cutoff of 330 eV, coarse grids and a held total spin. Energies are single points at those structures, with a free spin and the program's search for lower electronic states, in r²SCAN, r²SCAN+rVV10 and PBEsol at 570 eV, and in HSE06 and DD-PBE0 at 510 eV. (The cutoffs are smooth, and the program's warnings quote their upper ends, 10% higher.) Another method may prefer another site, spin or path than r²SCAN's. DD-PBE0 is PBE0 with 1/ε∞ of exact exchange, here 0.27. A full shell with a wide gap was tested for a magnetic state only in r²SCAN. There is no spin–orbit coupling, and no thermal or zero-point term. A cell's highest filled and lowest empty Kohn–Sham levels are given where they lie at the guest, shifted for its images, which can put them outside the gap.", "cells": "The film is modelled by 5 periodic cells, with no surface, which were chosen from 12 for a low energy and a wide gap. Each was built from chosen groups, with no dangling bond, by Wooten, Winer and Weaire's bond switching on our own rough springs, at a chosen 2.3 g/cm³, so its chemistry is assumed, and a deposited film has more defects. The learned potential PET-MAD-S 1.6 then relaxed each, with or without a brief anneal, and kept whichever of 20 or more local disturbances lowered it, and r²SCAN+rVV10 relaxed it to zero stress. This record uses 3 of them. Once relaxed, the first has a threefold Si, a twofold B and two threefold C, and the second a twofold N.", "check_against_measurements": "We found no measured energy of solution or charge level to check these against. Ten ions' bonds in silica, two silicate glasses and As₂Se₃ were a mean of 3.7% from those in X-ray absorption, and mostly too long, which missed our mark of 3%. The measured ions have compensating charges nearby, which these lack, and six are in a glass of another composition.", "known_errors": "Cells scatter by a median 0.14 eV, and in 10 trials another seed's first search moved the stablest energy by a mean of 0.15 eV (each about 6% of a typical one), and at worst by 0.65 eV. In cells four times as large, 9 energies at charge +1 moved by a mean of 0.02 eV (about 1%), 16 at +2 by 0.10 eV (2%), and 10 at higher charges by 0.25 eV (5%), and at worst by 0.53 eV. About a tenth of charged sites have a potential that is centred away from the guest, and can be further off. VASP's r²SCAN, at the same structures, differed from 21 energies of solution by a mean of 0.04 eV (1.5%). A search twice as hard found a site over 0.1 eV lower for 16 of 81 charges, and ended that much higher for 3. Real films have rarer and deeper sites, and other defects, than a few small cells do, and their density may differ.", "film_alone": {"atoms_in_a_cell": {"Si": 28, "B": 24, "N": 54, "C": 8, "H": 10}, "density_g_per_cm3": 2.4, "r²SCAN_permittivity_at_Γ_as_a_median_of_three_cells": {"static": 6.78, "optical": 3.76}, "gap_at_Γ_eV": {"r²SCAN": 2.57, "r²SCAN+rVV10": 2.55, "PBEsol": 2.1, "HSE06": 3.32, "DD-PBE0": 4.23}, "flaws_summed_over_these_cells": {"Si with 3 bonds": 1, "Si with 5 bonds": 1, "B with 2 bonds": 1, "N with 4 bonds": 4, "C with 3 bonds": 2, "N with 2 bonds": 1, "B with 4 bonds": 2}}, "definitions": "An energy of solution is that of moving one atom from its own crystal (orthorhombic (α) Ga, relaxed in each semilocal method on a dense mesh), or from the vacuum, to the lowest site found in a cell. Any electrons go to or from the middle of that method's gap. A real contact sets another Fermi level, and each eV higher adds the charge × 1 eV, so a negative energy needn't mean that the metal dissolves. A charge is the whole cell's, and needn't be the guest's oxidation state. Its images are corrected by Kumagai and Oba's scheme. Charges from 0 to +3 were tried. A learned potential relaxed over 100 starts in a cell, in its voids and its bonds, and at each charge r²SCAN relaxed the lowest few and some others. The guest replaces no atom, so a slow reaction with the film could end lower. A charge has values only if r²SCAN leaves no loose electron, hole or spin in the film in at least half of the cells, though the film's own bonds may take up or give a pair of electrons. A level under 0 or over the gap lies in a band. Two of the film's atoms count as bonded up to 0.33 Å over their covalent radii's sum, unless both are Si, Ge, B or P and they share two or more N, O or C neighbours. A bond is listed as broken or made only if their distance also changes by over 0.5 Å, and a metal's contacts with metals, Si or Ge aren't listed.", "stablest_charge_at_mid-gap": {"r²SCAN": "+1", "r²SCAN+rVV10": "+1", "PBEsol": "+1", "HSE06": "+1", "DD-PBE0": "+1"}, "its_mean_energy_of_solution_eV": {"from_its_crystal": {"r²SCAN+rVV10": 0.06}, "from_the_free_atom": {"r²SCAN+rVV10": -2.98, "PBEsol": -2.9, "HSE06": -2.65}}, "references'_moments_μB": {"the_free_atom": 1.0}, "mean_charge_levels_over_the_valence_edge_eV": {"r²SCAN": {"+3/+1": 0.04, "+1/0": 1.4}, "r²SCAN+rVV10": {"+3/+1": 0.06, "+1/0": 1.38}, "PBEsol": {"+3/+1": 0.05, "+1/0": 1.25}, "HSE06": {"+3/+1": 0.61, "+1/0": 2.04}, "DD-PBE0": {"+3/+1": 1.07, "+1/0": 2.52}}, "methods_agree_on": {"the_stablest_charge": true, "the_sign_from_its_crystal": true, "the_sign_from_the_free_atom": true}, "by_charge": {"0": {"mean_from_its_crystal_eV": {"PBEsol": 0.36}, "mean_from_the_free_atom_eV": {"r²SCAN+rVV10": -2.87, "PBEsol": -2.71, "HSE06": -2.27, "DD-PBE0": -2.28}, "r²SCAN_lowest_sites": {"cell 1": {"from_its_crystal_eV": -0.08, "film's_bonds_changed": {"broken": {"Si–N": 1, "Si–C": 1, "B–C": 1}, "made": {"Si–C": 1, "Si–N": 1, "B–N": 1}}, "neighbours_Å": "N 1.93, C 2.01, N 2.25, Si 2.40, Si 2.50", "guest's_Bader_charge_e": 0.94, "cell's_moment_μB": 1.0, "guest's_Hirshfeld_moment_μB": 0.17, "highest_filled_level": {"over_the_film's_valence_edge_eV": 1.29, "share_on_the_guest": 0.16}, "lowest_empty_level": {"over_the_film's_valence_edge_eV": 2.33, "share_on_the_guest": 0.16}}, "cell 2": {"film's_bonds_changed": {"broken": {"Si–N": 2, "B–C": 1, "B–N": 2}, "made": {"Si–N": 1, "B–N": 3}}, "neighbours_Å": "N 1.97, N 2.15, B 2.19, B 2.25", "guest's_Bader_charge_e": 1.01, "cell's_moment_μB": 1.0, "guest's_Hirshfeld_moment_μB": 0.19, "lowest_empty_level": {"over_the_film's_valence_edge_eV": 1.75, "share_on_the_guest": 0.17}, "atoms_within_3.6_Å_of_the_guest_xyz": "N -0.13 -1.95 -0.19; N 1.08 -0.15 1.85; B 1.05 1.90 -0.35; B -1.81 0.40 1.28; H -0.64 1.83 -1.97; N -1.12 1.52 2.03; N 2.13 1.42 -1.17; Si -1.37 -2.57 0.82; N -2.85 0.98 0.31; C -1.99 -1.11 2.03; Si 0.24 0.91 2.96; N -1.47 1.40 -2.37; B 2.53 -0.05 1.84; B 0.69 -2.94 -0.85; Si 1.46 -1.97 2.16; N 1.17 3.11 0.40; Si -2.82 1.66 -1.31; N 2.16 -2.70 -0.91; B -0.93 -1.17 3.25; N 1.70 -0.92 -3.02"}, "cell 3": {"from_its_crystal_eV": 0.56, "film's_bonds_changed": {"broken": {"Si–N": 1, "N–H": 1}, "made": {"Si–H": 1}}, "neighbours_Å": "N 1.92, N 2.07", "guest's_Bader_charge_e": 1.15, "cell's_moment_μB": 1.0, "guest's_Hirshfeld_moment_μB": 0.55, "lowest_empty_level": {"over_the_film's_valence_edge_eV": 1.21, "share_on_the_guest": 0.5}}}}, "+1": {"mean_from_the_free_atom_eV": {"r²SCAN+rVV10": -2.98, "PBEsol": -2.9, "HSE06": -2.65}, "r²SCAN_lowest_sites": {"cell 1": {"from_its_crystal_eV": -0.93, "charge_correction_in_that_eV": 0.13, "film's_bonds_changed": {"broken": {"Si–N": 2, "Si–C": 1, "B–C": 1}, "made": {"Si–C": 2, "Si–N": 1, "B–N": 1}}, "neighbours_Å": "N 1.93, N 2.03, C 2.04, Si 2.34", "guest's_Bader_charge_e": 1.2, "cell's_moment_μB": 0, "atoms_within_3.6_Å_of_the_guest_xyz": "N 0.07 -1.04 -1.63; N 0.79 -1.52 1.09; C -1.89 0.47 0.63; Si 1.17 1.99 0.40; B -2.36 -1.01 0.65; B 1.47 -0.92 2.28; B -0.22 -2.60 1.22; Si -1.04 -2.33 -1.39; B 1.27 -1.69 -2.03; B 1.85 -2.32 0.35; N -2.41 -1.76 -0.63; N 2.38 0.06 1.96; H 3.14 0.35 0.10; N -0.10 3.09 0.89; N 1.85 2.43 -1.08; Si -2.89 1.33 -0.87; N -0.51 -3.32 0.01; N 2.13 -2.37 -1.07; Si -2.11 1.60 2.30"}, "cell 2": {"charge_correction_in_that_eV": 0.41, "film's_bonds_changed": {"broken": {"Si–N": 2, "B–C": 1, "B–N": 2}, "made": {"Si–N": 1, "B–N": 3}}, "neighbours_Å": "N 1.91, N 2.15, B 2.15, B 2.65", "guest's_Bader_charge_e": 1.1, "cell's_moment_μB": 0, "atoms_within_3.6_Å_of_the_guest_xyz": "N -0.36 -1.87 -0.14; N 0.88 -0.10 1.96; B 0.84 1.97 -0.22; N 1.90 1.43 -1.03; B -2.11 0.51 1.52; H -0.86 1.94 -1.87; N -1.34 1.58 2.16; B 0.48 -2.88 -0.77; B 2.33 0.01 1.97; Si -1.57 -2.50 0.91; N -1.66 1.45 -2.25; C -2.16 -1.02 2.12; N -3.01 1.03 0.45; Si 0.05 0.96 3.08; Si 1.28 -1.92 2.31; N 0.94 3.17 0.52; N 1.47 -0.87 -2.90; N 1.95 -2.63 -0.80; Si 2.18 0.71 -2.70"}, "cell 3": {"charge_correction_in_that_eV": 0.22, "film's_bonds_changed": {"broken": {"B–N": 1}}, "neighbours_Å": "N 2.03", "guest's_Bader_charge_e": 0.66, "cell's_moment_μB": 0, "atoms_within_3.6_Å_of_the_guest_xyz": "N -1.41 -1.20 0.84; N -1.45 2.11 0.17; B -0.82 -2.52 0.96; H 1.63 0.59 2.38; H -1.05 -2.75 -1.07; Si -3.00 -0.79 1.21; N -0.74 -3.27 -0.26; H 0.92 3.12 -0.91; Si -2.74 1.82 -1.06; Si -2.64 1.72 1.43; B -0.78 3.44 0.30; N -3.53 0.68 0.12"}}}, "+3": {"mean_from_its_crystal_eV": {"r²SCAN": 2.65, "r²SCAN+rVV10": 2.49, "PBEsol": 2.17}, "mean_from_the_free_atom_eV": {"r²SCAN+rVV10": -0.54, "PBEsol": -0.9, "HSE06": -0.55, "DD-PBE0": -0.59}, "r²SCAN_lowest_sites": {"cell 1": {"from_its_crystal_eV": 2.35, "charge_correction_in_that_eV": 1.66, "film's_bonds_changed": {"broken": {"Si–N": 1, "Si–C": 1, "B–C": 1}, "made": {"Si–C": 2, "Si–N": 1, "B–N": 1}}, "neighbours_Å": "N 1.83, C 1.94, N 2.05", "guest's_Bader_charge_e": 1.42, "cell's_moment_μB": 0, "atoms_within_3.6_Å_of_the_guest_xyz": "N 0.30 -0.94 -1.54; C -1.59 0.66 0.89; N 1.00 -1.34 1.19; B -2.15 -0.85 0.90; N -2.08 -1.58 -0.38; Si -0.79 -2.27 -1.21; B 0.00 -2.44 1.39; B 1.52 -0.56 2.33; B 1.54 -1.54 -1.91; Si 1.85 2.09 0.96; B 2.08 -2.16 0.48; N 2.31 0.61 1.91; Si -2.63 1.54 -0.67; N 2.12 2.33 -0.73; N -0.24 -3.22 0.21; N 0.36 3.02 1.22; N 2.41 -2.18 -0.93"}, "cell 2": {"charge_correction_in_that_eV": 2.13, "film's_bonds_changed": {"broken": {"B–N": 1}, "made": {"B–N": 2}}, "neighbours_Å": "N 1.97, N 2.01, N 2.04, N 2.07", "guest's_Bader_charge_e": 1.7, "cell's_moment_μB": 0, "lowest_empty_level": {"over_the_film's_valence_edge_eV": 0.79, "share_on_the_guest": 0.33}, "atoms_within_3.6_Å_of_the_guest_xyz": "N 1.73 -0.54 0.76; N -0.70 1.83 0.45; N -1.83 -0.32 -0.84; N 0.17 1.20 -1.68; B 0.25 2.31 -0.66; H -2.52 0.05 -0.19; B -0.84 -0.67 2.51; N 0.16 0.36 2.70; Si -1.50 0.85 -2.17; H 0.87 1.16 -2.42; B 1.67 0.41 2.26; N 1.83 1.69 1.47; B 2.05 -2.00 0.62; Si -1.93 -2.07 -0.96; N -0.55 -2.16 -2.01; Si -0.59 1.86 2.33; Si 2.87 0.91 0.43; N -1.79 -2.52 0.66; N -2.33 -0.47 2.15; N -0.37 -2.02 2.49; Si -2.23 2.60 -0.09; B -2.77 -1.67 1.49"}, "cell 3": {"from_its_crystal_eV": 1.62, "charge_correction_in_that_eV": 1.54, "film's_bonds_changed": {"broken": {"B–C": 1, "B–N": 1}, "made": {"Si–N": 1, "B–N": 1, "C–N": 1}}, "neighbours_Å": "N 2.30", "guest's_Bader_charge_e": 0.74, "cell's_moment_μB": 0}}}}, "charges_with_no_value": {"+2": "In r²SCAN much of the spin lies in the film, away from the guest, in most or all of the cells."}, "doubts": ["Some of these results are doubtful; see the notes after them."], "notes_on_the_results": {"doubts": ["At charge 0 in cell 1, the guest binds to or undoes a flaw of the cell's own (C with 3 bonds, N with 4 bonds, Si with 3 bonds, Si with 5 bonds), which may hold some of the charge, and may be rarer in a real film.", "At charge 0 in cell 1, the film ends 0.18 eV lower in r²SCAN once the guest is taken out again, and that gain isn't counted.", "At charge 0 in cell 2, the guest binds to or undoes a flaw of the cell's own (N with 2 bonds), which may hold some of the charge, and may be rarer in a real film.", "At charge 0 in cell 2, the film ends 1.49 eV lower in r²SCAN once the guest is taken out again, and that gain isn't counted.", "At charge 0 in cell 3, the guest binds to or undoes a flaw of the cell's own (N with 4 bonds), which may hold some of the charge, and may be rarer in a real film.", "At charge +1 in cell 1, the guest binds to or undoes a flaw of the cell's own (C with 3 bonds, N with 4 bonds, Si with 3 bonds, Si with 5 bonds), which may hold some of the charge, and may be rarer in a real film.", "At charge +1 in cell 2, the guest binds to or undoes a flaw of the cell's own (N with 2 bonds), which may hold some of the charge, and may be rarer in a real film.", "At charge +1 in cell 2, the film ends 1.49 eV lower in r²SCAN once the guest is taken out again, and that gain isn't counted.", "At charge +1 in cell 3, the guest binds to or undoes a flaw of the cell's own (B with 4 bonds), which may hold some of the charge, and may be rarer in a real film.", "At charge +3 in cell 1, the guest binds to or undoes a flaw of the cell's own (C with 3 bonds, N with 4 bonds, Si with 3 bonds, Si with 5 bonds), which may hold some of the charge, and may be rarer in a real film.", "At charge +3 in cell 2, the guest binds to or undoes a flaw of the cell's own (N with 2 bonds), which may hold some of the charge, and may be rarer in a real film.", "At charge +3 in cell 2, the film ends 1.29 eV lower in r²SCAN once the guest is taken out again, and that gain isn't counted."]}, "run_times": ["the guest's starting places, by geometry alone, 3 runs: 13 to 14 s each on 4 vCPUs (AMD EPYC).", "relaxations with a learned potential, and not DFT, 24 runs (125 atoms): 5 to 30 s each on one shared H100.", "relaxations at each charge, in r²SCAN at the searches' cutoff, in our DFT code, 3 runs (125 atoms): 713 to 1,739 s each on 8 vCPUs (AMD EPYC, Intel Xeon).", "single points in r²SCAN, then r²SCAN+rVV10, then PBEsol, with the search for lower states, in our DFT code, 12 runs (124 to 125 atoms): 41 to 391 s each on 8 vCPUs (AMD EPYC, Intel Xeon).", "single points in HSE06, then DD-PBE0, with the search for lower states, in our DFT code, 3 runs (124 atoms): 13 to 15 s each on one H200.", "relaxations of the film with the guest taken out, in r²SCAN at the searches' cutoff, in our DFT code, 3 runs (124 atoms): 437 to 500 s each on 4 vCPUs (Intel Xeon).", "single points in r²SCAN, with the search for lower states, in our DFT code, 3 runs (124 atoms): 114 to 230 s each on 8 vCPUs (AMD EPYC, Intel Xeon).", "single points in HSE06, then DD-PBE0, with the search for lower states, in our DFT code, 3 runs (125 atoms): 16 to 42 s each on one H100.", "single points in HSE06, then DD-PBE0, with the search for lower states, in our DFT code, 6 runs (125 atoms): 96 to 1,030 s each on 16 vCPUs (AMD EPYC, Intel Xeon).", "the free atom in r²SCAN, in our DFT code (1 atoms): 166 s on 8 vCPUs (AMD EPYC).", "the free atom in r²SCAN+rVV10, in our DFT code (1 atoms): 173 s on 8 vCPUs (AMD EPYC).", "the free atom in PBEsol, in our DFT code (1 atoms): 154 s on 8 vCPUs (AMD EPYC).", "the free atom in HSE06, in our DFT code (1 atoms): 164 s on 8 vCPUs (AMD EPYC).", "the free atom in DD-PBE0, in our DFT code (1 atoms): 230 s on 8 vCPUs (AMD EPYC).", "the guest's own crystal, relaxed in r²SCAN, in our DFT code (4 atoms): 36 s on 8 vCPUs (AMD EPYC).", "the guest's own crystal, relaxed in r²SCAN+rVV10, in our DFT code (4 atoms): 31 s on 8 vCPUs (AMD EPYC).", "the guest's own crystal, relaxed in PBEsol, in our DFT code (4 atoms): 22 s on 8 vCPUs (AMD EPYC)."]}